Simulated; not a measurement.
{"formula": "Pb2GdAl3O8", "space_group": "Pn-3m", "property": "magnetic ordering temperature, exchange couplings and magnons", "method": {"name": "r²SCAN fit to collinear orders' energies, with a classical Monte Carlo", "program": "The DFT code and UppASD 6.0.2", "known_error": "Our tests had too few crystals with such spins to give its error."}, "notes": ["These values belong to the calculated collinear order, which may well not be the real one, and another order would have others.", "The couplings are from the energies of collinear orders, with the relaxed crystal held. 8 runs were made, in cells of up to 112 atoms. The k-meshes have 8 to 27 points.", "The values leave out spin–orbit coupling.", "The remaining notes are on the crystal's structure and ground state.", "The gap in r²SCAN is typically 20 to 30% too narrow, by our tests.", "With spin–orbit coupling a gap in r²SCAN is usually too narrow, so it needn't be nearer the real one than the gap without.", "r²SCAN can choose the wrong magnetic order, or give one to a crystal that really has none."], "caution": "The crystal's structure or ground state is in some doubt; see the notes after the results.", "values": {"curie_temperature_K": null}, "structure": {"origin_choice": 2, "cell": {"a": 9.484}, "sites": [["Pb", "8e", 0.3836, 0.3836, 0.3836], ["Gd", "4b", 0, 0, 0], ["Al", "12f", 0.5, 0.25, 0.75], ["O", "8e", 0.1393, 0.1393, 0.1393], ["O", "24k", 0.0923, 0.0923, 0.7641]], "relaxed_in": "r²SCAN", "starting_structure": "a measured one from the Crystallography Open Database"}, "ground_state": {"method": "r²SCAN", "program": "dft", "energy_above_hull_meV_per_atom": 22, "magnetic_order": "ferromagnetic", "kind_of_order_is_decided_in_this_method": false}, "notes_on_the_results": {"notes": ["They are fitted to E = −Σ J e·e over pairs of unit vectors, so a positive J favours parallel spins. There are 2 couplings, out to 6.7 Å, which take in those of longer bonds. The fit misses the energies by 0.00 meV per spin, where those energies span 0.01 meV per spin. The spins are Gd 7.0 μB, by the orders' net moments.", "No coupling reaches 0.01 meV, so its spins are as good as free, and there are no values.", "The remaining notes are on the crystal's structure and ground state.", "The magnetic order is undecided, since the lowest states are too close to rank with confidence.", "The ground state's band edges weren't searched for again with spin–orbit coupling, so its gap with that may be too wide."]}, "run_times": {"this_property": ["r²SCAN single point, 8 runs (spin-polarised): from 14 s (56 atoms, 3×3×3 k-mesh) to 48 s (112 atoms, 8 k-points) on 16 vCPUs (AMD EPYC), summing to 4.0 min."]}}